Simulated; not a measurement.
{"formula": "Zr5CBi3", "space_group": "P6_3/mcm", "property": "electric field gradients and quadrupole couplings", "method": {"name": "r²SCAN", "program": "dft", "known_error": "In our tests on 74 crystals, 83 quadrupole couplings of various elements lay typically 10% from the measured ones, and within 25% four times in five, though small ones can be far off."}, "notes": ["The gradients are for atoms at rest. Vzz is the tensor's principal value of largest size. A coupling is the size of eQVzz/h, for the isotope's tabulated quadrupole moment Q (Stone, IAEA, INDC(NDS)-0833, 2021, and for Bi arXiv:2503.19488). A site's number counts its element's sites in the structure's order. The gradients are calculated with harder PAW data than usual, which can change the gradients at elements other than Bi by about a tenth.", "Spin–orbit coupling is left out, which can move the gradients at and beside Bi. In our tests it moved some heavy elements' by next to nothing, and Bi's in Bi₂Se₃ by over half."], "caution": "Some of these results are doubtful; see the notes after them.", "structure": {"cell": {"a": 8.609, "c": 5.949}, "sites": [["Zr", "4d", "1/3", "2/3", 0], ["Zr", "6g", 0.213, 0, 0.25], ["C", "2b", 0, 0, 0], ["Bi", "6g", 0.5966, 0, 0.25]], "relaxed_in": "r²SCAN", "starting_structure": "a calculated one from the Alexandria database"}, "values": {"sites": {"Zr1": {"Vzz_1e21_V_per_m2": -3.09, "asymmetry": 0.0, "isotope": "91Zr", "quadrupole_coupling_size_MHz": 13.1, "highest_NQR_line_MHz": 3.94}, "Zr2": {"Vzz_1e21_V_per_m2": -2.85, "asymmetry": 0.74, "isotope": "91Zr", "quadrupole_coupling_size_MHz": 12.1, "highest_NQR_line_MHz": 3.34}, "C": {"Vzz_1e21_V_per_m2": -0.74, "asymmetry": 0.0}, "Bi": {"Vzz_1e21_V_per_m2": -34.9, "asymmetry": 0.73, "Vzz_axis": "at right angles to c", "isotope": "209Bi", "quadrupole_coupling_size_MHz": 356, "highest_NQR_line_MHz": 56.7}}}, "ground_state": {"method": "r²SCAN", "program": "dft", "energy_above_hull_meV_per_atom": 28, "magnetic_order": "none"}, "notes_on_the_results": {"notes": ["By Löwdin's projections, Bi's p orbital along the axis of Vzz holds 1.28 electrons, and the two across it 1.18 each on average. These counts move charge from anions to cations, so they compare only between sites with like neighbours, and to about 0.03 electron. In our tests an imbalance of under 0.2 electron followed the gradient poorly.", "At Zr1, Zr2 and C, a coarser mesh of k-points may change the gradient by up to a quarter, or by 0.04 × 10²¹ V/m² where it is small."]}, "run_times": {"this_property": ["r²SCAN single point with electric field gradients, 2 runs (18 atoms, 800 eV cutoff): 37 s (324 k-points) and 58 s (704 k-points) on 16 vCPUs (Intel Xeon).", "r²SCAN single point (18 atoms, 324 k-points): 18 s on 16 vCPUs (Intel Xeon).", "Together these used 30 vCPU-minutes."]}}